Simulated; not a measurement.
{"formula": "CoBr2", "space_group": "P-3m1", "property": "a calculation that gave no result", "of": "the formation energy and the cohesive energy", "method": {"name": "the RPA on formation and cohesion, starting from the crystal as relaxed in r²SCAN+U+rVV10 (U = 2.3 eV on Co)", "program": "VASP 6.6.1", "in_general": "Exact exchange plus correlation in the random-phase approximation (RPA), on r²SCAN's orbitals, for the relaxed crystal, its elements and most free atoms, without vibrations. It takes metals and magnets. In our tests it missed 41 measured formation enthalpies by 0.05 eV per atom on average, and r²SCAN by 0.07. Twelve light insulators' cohesive energies were 0.1 to 0.4 eV per atom below the measurements in Goldzak et al. (2022). VASP gives the exchange and correlation energies. In a second check, our DFT code repeats them for the crystal and most elements, but no free atom. Our own scripts combine and extrapolate runs with several cutoffs, k-meshes, boxes and frozen cores."}, "notes": ["Its times may leave out other runs that it had begun."], "structure": {"cell": {"a": 3.745, "c": 6.101}, "sites": [["Co", "1a", 0, 0, 0], ["Br", "2d", "1/3", "2/3", 0.2356]], "relaxed_in": "r²SCAN+U+rVV10 (U = 2.3 eV on Co)", "starting_structure": "a calculated one from the Materials Project"}, "notes_on_the_results": {"notes": ["Started afresh, as the RPA's runs are, r²SCAN didn't reach the state that it was relaxed in. It changed one Co atom's moment from 2.7 to 2.5 μB and the gap from 2.7 to 0.0 eV."]}, "run_times": {"this_calculation": ["Choice of k-meshes: 1 s on 4 vCPUs (AMD EPYC).", "VASP, r²SCAN ground state (6 atoms, 16 k-points, spin-polarised): 44 s on 16 vCPUs (AMD EPYC).", "Together these used 12 vCPU-minutes."]}}